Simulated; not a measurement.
{"material": "amorphous SiO₂/largely crystalline HfO₂ with an oxide layer of 50% Ca and 50% Sn", "family": "dipole layers between amorphous silica and largely crystalline hafnia", "design": {"dopant": "Sn", "codopant": "Ca", "share": 50}, "added_cations_1e14_per_cm2": {"Ca": 3.63, "Sn": 3.63}, "method": "Learned potentials made this structure. NEP89 quenched the two films, and PET-MAD relaxed them, and then, with every mass set to 25 u, melted the middle of the stack at 5000 K, held it at 3200 K for 4.5 ps, cooled it to 1400 K in 9 ps and then to 100 K, and relaxed it. r²SCAN at 500 eV (PAW, Γ point, dipole correction) then relaxed it for up to 12 steps, towards 0.12 eV/Å. Atoms tagged 0 stayed where the potentials put them, and those tagged 2 moved as one body. The undoped stacks' and crystalline oxides' values were calculated beforehand in the DFT code, with the same PAW files. A threshold shift is the vacuum step of a blank, which is the same stack with a layer of HfO₂, less this stack's.", "check_against_measurements": "This method missed its check: for six elements, differences between mean shifts were 0.32 V off, where 0.25 was allowed and predicting no change gives 0.44. That supports a large change's direction, and not its size. The other quantities are unchecked. No measured shift was compared for Ca. No measured shift was compared for Sn.", "limits": "There is no silicon channel, gate metal or fixed charge, and the layer was put at the interface by hand. The potentials have no explicit long-range electrostatics. PET-MAD's energies favour large dipoles more than r²SCAN's do, so it probably exaggerates differences between layers. The slab's free faces can set its gap. The melt's height is fixed by an assumed volume for each oxide, which the added thickness mostly repeats.", "note": "This is one small glass. Its step scatters from glass to glass by 0.6 to 1.2 V, depending on the layer, so only the mean of many is a prediction. A state's shares are as the DFT code divides it among the atoms, and another division would give other shares.", "zero_of_the_shifts": "The blank only adds HfO₂ to HfO₂, which should shift nothing, yet its vacuum step lies 0.26 ± 0.05 V from that of the stack with no layer, for an unknown cause. So the zero of these shifts is unsure by about that much, and those from the blank were mostly more negative than the measured ones.", "threshold_shift_of_all_cells_V": {"mean": -0.522, "standard_error": 0.074, "cells": 123, "mean_from_the_stack_with_no_layer": -0.273}, "r2SCAN": {"vacuum_step_hafnia_less_silica_eV": -0.612, "slab_gap_eV": 3.171, "highest_filled_state_shares": {"O": 0.94, "Si": 0.04, "Hf": 0.01, "Ca": 0.01, "Sn": 0.0}, "lowest_empty_state_shares": {"O": 0.58, "Si": 0.02, "Hf": 0.05, "Ca": 0.02, "Sn": 0.32}, "threshold_shift_V": -0.395, "largest_force_left_eV_per_angstrom": 0.605, "dopants": {"Ca": {"effective_coordination_number": 3.97, "oxygen_bond_angstrom": 2.302, "share_of_its_oxygens_on_Si": 0.58, "share_of_its_oxygens_on_Hf": 0.42}, "Sn": {"effective_coordination_number": 4.98, "oxygen_bond_angstrom": 2.027, "share_of_its_oxygens_on_Si": 0.21, "share_of_its_oxygens_on_Hf": 0.74}}, "Si_O_Si_bridges": 42, "oxygens_on_one_Si": 11, "O_O_bonds": 0}, "structure_from_the_learned_potentials": {"cell_angstrom": [10.5, 10.5, 29.0], "elements": "O Si O Si O O O O O O Si O Si O O O O Si O Si O O O Si O O Si O O O O Si Si Si O O Si O Si O O O O O O O Si Si Si O Si O Si Si O Si O O O O Si O Si Si O O O O O O Si O O Hf O O Hf Hf Hf Hf O Hf O O Hf O Hf Hf Hf Hf O Hf O O O Hf O O Hf Hf O O O O O O O O O O O Hf Hf O O O O O Hf O Hf Hf O Hf Hf O O O Hf O O O O O O O Hf O O O O O O O O Ca O O Ca Ca O O O O Ca O O O O Sn O Sn Sn Sn", "tags": "01110011101001001010010001100110000011100011000111010000011110111111101121121222211212222111122112211222212212121121222121121112222112111112121111111111111111111111", "positions_angstrom": [[3.092, 1.121, 7.617], [0.829, 9.226, 10.279], [6.937, 6.712, 11.389], [6.522, 8.325, 11.121], [2.183, 6.984, 5.826], [3.866, 6.94, 7.866], [1.851, 2.03, 9.861], [10.09, 8.397, 9.601], [3.289, 1.142, 11.9], [9.058, 6.115, 8.535], [4.38, 1.109, 13.15], [5.565, 9.463, 7.459], [1.804, 0.98, 8.582], [0.317, 6.049, 10.57], [3.583, 2.873, 5.803], [0.832, 9.074, 6.464], [7.333, 4.292, 10.289], [8.568, 6.41, 7.025], [1.8, 10.01, 9.278], [7.041, 9.083, 8.02], [3.903, 4.361, 8.1], [4.105, 5.352, 13.837], [1.005, 6.893, 8.137], [4.42, 4.039, 6.586], [9.868, 6.897, 6.135], [7.345, 10.261, 14.634], [7.306, 0.055, 13.094], [9.535, 0.22, 5.456], [8.294, 2.97, 8.086], [0.703, 1.937, 12.374], [4.983, 8.482, 11.432], [8.001, 0.454, 5.989], [0.483, 0.132, 6.191], [3.167, 1.306, 6.012], [6.786, 10.088, 5.251], [8.024, 4.979, 6.402], [4.051, 4.109, 12.821], [1.818, 8.174, 11.022], [7.215, 4.261, 14.68], [7.524, 7.674, 7.267], [7.779, 2.079, 5.81], [0.487, 0.898, 7.638], [6.996, 8.79, 9.596], [1.904, 6.406, 12.774], [7.997, 10.326, 7.518], [5.934, 3.531, 6.792], [3.774, 6.914, 6.222], [8.552, 3.69, 9.494], [2.11, 2.205, 11.482], [3.83, 10.399, 14.092], [7.532, 3.424, 6.734], [5.449, 5.848, 9.537], [3.947, 5.738, 8.973], [5.308, 9.598, 5.862], [4.627, 8.132, 5.51], [0.841, 7.464, 6.614], [4.285, 0.281, 5.444], [9.774, 3.356, 10.349], [8.705, 1.029, 12.679], [0.089, 10.206, 11.293], [10.292, 0.557, 12.615], [4.343, 5.45, 5.758], [10.337, 6.839, 9.253], [6.198, 5.351, 10.888], [7.133, 4.354, 13.101], [5.065, 4.424, 11.594], [2.639, 3.664, 12.016], [2.885, 5.892, 10.187], [6.389, 3.069, 15.431], [1.712, 0.873, 5.38], [1.77, 6.517, 11.205], [5.927, 0.898, 12.677], [3.816, 3.104, 21.742], [6.818, 4.911, 18.425], [2.756, 1.337, 20.114], [9.017, 8.35, 23.697], [1.41, 8.353, 18.38], [10.313, 3.099, 23.325], [2.402, 8.351, 22.224], [5.065, 3.099, 23.326], [6.537, 10.099, 21.934], [3.666, 9.854, 16.172], [5.286, 4.893, 19.824], [9.066, 6.598, 21.739], [9.198, 10.184, 19.581], [9.016, 1.352, 23.696], [10.313, 6.598, 23.324], [10.315, 10.098, 23.326], [7.65, 1.349, 22.221], [1.416, 4.99, 18.317], [2.672, 8.294, 20.075], [4.314, 2.976, 19.632], [0.056, 1.292, 19.826], [9.065, 10.098, 21.739], [3.768, 8.352, 23.7], [4.502, 2.968, 16.309], [5.247, 1.212, 19.615], [3.767, 4.856, 23.701], [2.401, 4.852, 22.225], [4.039, 6.552, 19.6], [2.714, 6.685, 18.057], [0.958, 4.849, 23.747], [3.767, 1.352, 23.699], [9.017, 4.851, 23.698], [1.288, 6.601, 21.936], [0.21, 10.164, 17.929], [9.067, 3.1, 21.738], [6.21, 8.348, 23.745], [10.444, 8.461, 19.811], [6.539, 3.099, 21.936], [0.446, 3.018, 18.141], [5.065, 10.098, 23.326], [1.621, 1.326, 18.437], [7.943, 8.36, 20.125], [6.209, 1.349, 23.748], [6.793, 5.597, 15.584], [1.288, 3.1, 21.938], [1.288, 10.101, 21.937], [7.652, 4.849, 22.221], [8.066, 1.422, 20.067], [2.4, 1.351, 22.225], [9.377, 6.68, 19.648], [10.467, 4.874, 19.776], [7.65, 8.35, 22.222], [4.222, 10.051, 19.671], [2.708, 4.858, 19.986], [2.837, 10.037, 18.184], [3.816, 10.1, 21.741], [5.064, 6.598, 23.325], [6.537, 6.599, 21.934], [3.817, 6.602, 21.741], [4.718, 1.043, 16.282], [0.247, 6.676, 18.081], [0.959, 8.35, 23.749], [3.974, 7.866, 15.218], [3.078, 2.861, 18.024], [9.378, 3.015, 19.678], [5.458, 6.531, 17.801], [7.941, 4.805, 20.095], [0.959, 1.349, 23.749], [7.951, 6.669, 18.178], [6.209, 4.848, 23.747], [5.258, 8.265, 19.858], [9.517, 1.427, 16.024], [7.442, 9.264, 12.108], [1.975, 6.148, 15.001], [2.004, 1.024, 16.296], [3.631, 4.839, 16.268], [3.48, 8.404, 12.894], [7.079, 0.85, 16.486], [8.859, 4.018, 14.825], [4.268, 2.689, 13.75], [0.809, 4.693, 16.271], [0.265, 10.209, 13.893], [9.065, 3.467, 12.509], [1.604, 8.782, 16.162], [5.2, 9.33, 17.474], [8.415, 3.592, 17.849], [5.618, 3.32, 17.922], [6.702, 8.3, 18.399], [7.948, 9.831, 17.996], [9.846, 3.357, 16.407], [0.398, 10.446, 15.859], [4.929, 6.244, 15.771]]}, "structure_after_r2SCAN": {"cell_angstrom": [10.5, 10.5, 29.0], "elements": "O Si O Si O O O O O O Si O Si O O O O Si O Si O O O Si O O Si O O O O Si Si Si O O Si O Si O O O O O O O Si Si Si O Si O Si Si O Si O O O O Si O Si Si O O O O O O Si O O Hf O O Hf Hf Hf Hf O Hf O O Hf O Hf Hf Hf Hf O Hf O O O Hf O O Hf Hf O O O O O O O O O O O Hf Hf O O O O O Hf O Hf Hf O Hf Hf O O O Hf O O O O O O O Hf O O O O O O O O Ca O O Ca Ca O O O O Ca O O O O Sn O Sn Sn Sn", "tags": "01110011101001001010010001100110000011100011000111010000011110111111101121121222211212222111122112211222212212121121222121121112222112111112121111111111111111111111", "positions_angstrom": [[3.092, 1.121, 7.617], [0.869, 9.244, 10.214], [7.062, 6.777, 11.319], [6.639, 8.369, 11.106], [2.183, 6.984, 5.826], [3.866, 6.94, 7.866], [1.907, 2.038, 9.82], [10.11, 8.413, 9.582], [3.547, 1.171, 11.701], [9.058, 6.115, 8.535], [4.654, 1.122, 12.93], [5.565, 9.463, 7.459], [1.804, 0.98, 8.582], [0.283, 6.055, 10.545], [3.583, 2.873, 5.803], [0.832, 9.074, 6.464], [7.341, 4.418, 9.976], [8.568, 6.41, 7.025], [1.873, 9.974, 9.205], [7.041, 9.083, 8.02], [3.903, 4.361, 8.1], [4.161, 5.434, 13.634], [1.005, 6.893, 8.137], [4.42, 4.039, 6.586], [9.868, 6.897, 6.135], [7.473, 10.244, 14.57], [7.534, 0.077, 13.038], [9.535, 0.22, 5.456], [8.294, 2.97, 8.086], [0.957, 1.944, 12.346], [5.101, 8.551, 11.401], [8.001, 0.454, 5.989], [0.483, 0.132, 6.191], [3.167, 1.306, 6.012], [6.786, 10.088, 5.251], [8.024, 4.979, 6.402], [4.199, 4.114, 12.72], [1.808, 8.173, 11.026], [7.788, 4.459, 14.126], [7.524, 7.674, 7.267], [7.779, 2.079, 5.81], [0.487, 0.898, 7.638], [7.062, 8.84, 9.583], [1.743, 6.245, 12.711], [7.997, 10.326, 7.518], [5.934, 3.531, 6.792], [3.774, 6.914, 6.222], [8.587, 3.619, 9.5], [2.31, 2.188, 11.395], [4.153, 10.373, 13.82], [7.532, 3.424, 6.734], [5.369, 5.89, 9.682], [3.947, 5.738, 8.973], [5.308, 9.598, 5.862], [4.627, 8.132, 5.51], [0.841, 7.464, 6.614], [4.285, 0.281, 5.444], [9.872, 3.361, 10.275], [8.94, 0.968, 12.698], [0.166, 10.353, 11.095], [10.494, 0.574, 12.522], [4.343, 5.45, 5.758], [10.313, 6.856, 9.225], [6.378, 5.374, 10.879], [7.95, 4.602, 12.545], [5.416, 4.335, 11.692], [2.833, 3.665, 11.871], [2.838, 5.886, 10.153], [6.784, 3.376, 14.81], [1.712, 0.873, 5.38], [1.748, 6.525, 11.163], [6.211, 0.98, 12.527], [4.742, 2.877, 21.282], [7.597, 4.69, 18.013], [3.643, 1.131, 19.649], [9.943, 8.123, 23.237], [2.217, 8.137, 17.956], [11.239, 2.872, 22.865], [3.328, 8.125, 21.764], [5.991, 2.873, 22.866], [7.463, 9.873, 21.475], [4.412, 9.791, 15.818], [6.133, 4.676, 19.408], [9.992, 6.372, 21.279], [10.036, 9.942, 19.144], [9.942, 1.125, 23.237], [11.239, 6.372, 22.865], [11.241, 9.872, 22.866], [8.576, 1.123, 21.761], [2.309, 4.687, 17.821], [3.555, 8.098, 19.621], [5.114, 2.774, 19.171], [0.908, 1.086, 19.452], [9.991, 9.871, 21.28], [4.694, 8.126, 23.24], [5.119, 2.911, 15.843], [6.096, 1.024, 19.06], [4.693, 4.629, 23.241], [3.327, 4.626, 21.765], [4.872, 6.364, 19.161], [3.514, 6.53, 17.63], [1.884, 4.623, 23.287], [4.693, 1.126, 23.239], [9.943, 4.624, 23.238], [2.214, 6.375, 21.476], [0.967, 9.973, 17.544], [9.993, 2.873, 21.278], [7.136, 8.122, 23.285], [11.3, 8.191, 19.373], [7.465, 2.872, 21.476], [1.14, 2.76, 17.65], [5.991, 9.872, 22.866], [2.386, 1.143, 18.035], [8.818, 8.123, 19.654], [7.135, 1.122, 23.288], [7.291, 5.875, 14.816], [2.214, 2.873, 21.478], [2.214, 9.875, 21.477], [8.578, 4.623, 21.761], [8.907, 1.179, 19.568], [3.326, 1.124, 21.765], [10.237, 6.413, 19.152], [11.353, 4.634, 19.267], [8.576, 8.123, 21.762], [5.081, 9.838, 19.18], [3.576, 4.654, 19.52], [3.589, 9.836, 17.761], [4.742, 9.874, 21.281], [5.99, 6.372, 22.865], [7.463, 6.372, 21.474], [4.743, 6.376, 21.281], [5.383, 0.988, 15.938], [1.077, 6.444, 17.536], [1.885, 8.123, 23.289], [4.658, 7.886, 14.918], [3.733, 2.771, 17.633], [10.196, 2.79, 19.213], [6.241, 6.351, 17.365], [8.824, 4.584, 19.632], [1.885, 1.122, 23.289], [8.75, 6.416, 17.716], [7.135, 4.622, 23.287], [6.129, 8.044, 19.446], [10.167, 1.28, 15.567], [7.608, 9.269, 12.065], [2.244, 6.283, 14.914], [2.673, 0.843, 15.924], [4.264, 4.748, 16.058], [3.592, 8.422, 12.799], [7.61, 0.737, 16.527], [9.378, 4.109, 14.551], [4.449, 2.677, 13.619], [1.513, 4.404, 15.791], [0.687, 10.056, 13.579], [10.075, 4.185, 12.299], [2.209, 8.586, 15.708], [6.008, 9.28, 17.202], [9.103, 3.332, 17.419], [6.355, 3.136, 17.429], [7.524, 8.072, 17.955], [8.794, 9.566, 17.54], [10.475, 3.19, 15.946], [1.047, 10.29, 15.507], [5.453, 6.179, 15.4]]}, "run_times": ["melt and quench of 2 cells with the learned potential PET-MAD, 64 runs (164 atoms): 2,916 to 5,098 s each on 4 vCPUs (AMD EPYC, Intel Xeon).", "r²SCAN relaxation, 128 runs (164 atoms): 119 to 1,020 s each on 16 vCPUs (AMD EPYC, Intel Xeon).", "HSE06 single point, 2 runs (164 atoms): 821 to 843 s each on 16 vCPUs (Intel Xeon)."]}